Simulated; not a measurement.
{"formula": "WPd6Cu", "space_group": "P4/mmm", "property": "orbital make-up of the electronic states", "method": {"name": "r²SCAN, with Löwdin's projections of the states", "program": "our DFT code", "known_error": "In our tests on 61 crystals, our DFT code and VASP agreed within 0.05 eV on a centre and 1 point on a share nine times in ten, but another choice of orbitals often changes a share by 10 to 60% of itself, and typically moves a centre by 0.1 eV, or by 0.3 for an early metal's d and 0.7 for a metal's p."}, "notes": ["Our DFT code projects the states on free atoms' orbitals, made orthogonal by Löwdin's method, and our own script averages over energy, so counts and shares are approximate.", "A shell's centre is the mean energy of the middle 80% of its filled states, over all its element's atoms, and its marks are the means around their 10% and 90% points. Its count includes its share of the bonds, so a formally empty shell has one too.", "Energies are from the Fermi level, and states are counted down to −12 eV, or −17 for W 5d. A shell may have gaps between its marks, so its centre is a mean and needn't be a level. Weight in a distant band can pull a mark far out, and the centre too.", "Densities of states are of both spins, and are converged to about 5%, except beside narrow peaks and in dips. Those at the Fermi level are averaged over about 0.1 eV, so beside a steep edge they take in its tail.", "The rest of the states lies in shells that aren't named, such as most elements' outer s, or in no orbital, as between the atoms. Most metals' empty p shells aren't projected on, so their neighbours' counts and shares take in part of that weight.", "These states are calculated without spin–orbit coupling, which would split W 5d."], "caution": "The crystal's structure or ground state is in some doubt; see the notes after the results.", "structure": {"cell": {"a": 3.891, "c": 7.674}, "sites": [["W", "1a", 0, 0, 0], ["Pd", "1c", 0.5, 0.5, 0], ["Pd", "1d", 0.5, 0.5, 0.5], ["Pd", "4i", 0, 0.5, 0.2453], ["Cu", "1b", 0, 0, 0.5]], "relaxed_in": "r²SCAN", "starting_structure": "a calculated one from the Alexandria database"}, "values": {"filled_shells": {"W 5d": {"electrons_per_atom": 4.6, "centre_eV": -3.56, "lower_mark_eV": -5.7, "upper_mark_eV": -0.7}, "Pd 4d": {"electrons_per_atom": 9.3, "centre_eV": -3.12, "lower_mark_eV": -5.3, "upper_mark_eV": -0.9}, "Cu 3d": {"electrons_per_atom": 9.8, "centre_eV": -1.88, "lower_mark_eV": -3.4, "upper_mark_eV": -0.9}}, "states_at_the_fermi_level_per_eV_per_atom": 0.45, "mean_states_per_eV_per_atom_in_ranges_from_the_fermi_level": {"−1.5 to 0 eV": 1.31, "−0.3 to 0 eV": 0.74, "0 to 0.3 eV": 0.34, "0 to 1.5 eV": 0.67}, "shares_at_the_fermi_level_percent": {"Pd 4d": 55, "W 5d": 21, "Cu 3d": 10, "the rest": 14}, "states_at_the_fermi_level_per_eV_per_atom_of_its_element": {"W 5d": 0.75, "Pd 4d": 0.33, "Cu 3d": 0.35}}, "ground_state": {"method": "r²SCAN", "program": "our DFT code", "energy_above_hull_meV_per_atom": 18, "magnetic_order": "none"}, "notes_on_the_results": {"notes": ["Within 1.5 eV of the Fermi level the density of states, per eV and atom and averaged over about 0.1 eV, is highest (1.86) at −1.25 eV. Within 1.5 eV of the Fermi level it is lowest (0.32) at +0.15 eV.", "The remaining notes are on the crystal's structure and ground state.", "Another structure of this formula, one built by analogy with a form of TiPd₆Cu, in space group P4/mmm too but with its atoms arranged differently, lies 17 meV per atom below the crystal."]}, "run_times": {"this_property": ["Our DFT code, r²SCAN single point with density of states (8 atoms, 405 k-points, 2,601-point k-mesh for the density of states): 10 s on 16 vCPUs (AMD EPYC)."]}}